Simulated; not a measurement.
{"formula": "ScMgRhZn", "space_group": "F-43m", "property": "relaxed structure and formation energy", "method": {"name": "r²SCAN", "program": "dft", "known_error": "On alloys and other crystals with few anions or none in our tests, it missed measured formation enthalpies by 0.05 eV per atom and volumes by 1.5% on average. Its competing phases and elements may have used any of our builds. Put on one zero, their energies agreed within 0.13 meV per atom in nine of ten, but about one magnetic run in fifty ended in another state."}, "notes": ["A learned potential took the relaxation's first steps, and DFT finished it. No distortion of lower symmetry was looked for, except any that an order of spins or orbitals brings, so the crystal may be unstable against one.", "The hull is built from a list of measured and predicted phases of these elements, in the same method. Most of those were relaxed by a learned potential and then loosely by DFT, which in a few left the potential's cell as it was.", "In our tests the cohesive energies of 22 transition metals missed by 0.4 eV per atom on average, and a compound carries its elements' errors in proportion.", "The states at the Fermi level are averaged over about 0.1 eV.", "The formation energy is relative to hcp Sc (ferromagnetic in r²SCAN, unlike the real metal; the moments lower that metal by about 40 meV per Sc atom), hcp Mg, fcc Rh and hcp Zn.", "Our list of phases has no other structure of this formula, so none was compared."], "values": {"formation_energy_eV_per_atom": -0.53, "energy_above_hull_meV_per_atom": 89, "cohesive_energy_eV_per_atom": 3.69, "band_gap_eV": 0.0, "states_at_fermi_level_per_eV_per_atom": 0.53, "unenhanced_sommerfeld_coefficient_mJ_per_K2_per_mol_of_atoms": 1.26, "density_g_per_cm3": 5.96, "volume_Å3_per_atom": 16.54, "magnetic_order": "none", "dimensions_of_bonding": 3, "is_polar": false, "nearest_neighbours_Å": {"Mg–Rh": 2.78, "Sc–Zn": 2.78}, "neighbours": {"Sc": "4 Zn at 2.78 Å, 4 Rh at 2.78 Å and 6 Mg at 3.21 Å", "Mg": "4 Rh at 2.78 Å, 4 Zn at 2.78 Å and 6 Sc at 3.21 Å", "Rh": "4 Mg at 2.78 Å, 4 Sc at 2.78 Å and 6 Zn at 3.21 Å", "Zn": "4 Sc at 2.78 Å, 4 Mg at 2.78 Å and 6 Rh at 3.21 Å"}, "lowest_mixture_of_other_formulas": [{"formula": "ScRh", "space_group": "Pm-3m", "share_of_atoms": 0.38, "formation_energy_eV_per_atom": -1.075, "structure_is_from": "the Materials Project"}, {"formula": "Mg2RhZn3", "space_group": "R-3m", "share_of_atoms": 0.261, "formation_energy_eV_per_atom": -0.399, "structure_is_from": "Alexandria"}, {"formula": "ScMgZn2", "space_group": "Fm-3m", "share_of_atoms": 0.239, "formation_energy_eV_per_atom": -0.33, "structure_is_from": "the Materials Project"}, {"formula": "Mg44Rh7", "space_group": "F-43m", "share_of_atoms": 0.12, "formation_energy_eV_per_atom": -0.228, "structure_is_from": "the Materials Project"}], "energy_above_that_mixture_meV_per_atom": 89}, "structure": {"cell": {"a": 6.421}, "sites": [["Sc", "4a", 0, 0, 0], ["Mg", "4b", 0.5, 0.5, 0.5], ["Rh", "4c", 0.25, 0.25, 0.25], ["Zn", "4d", 0.75, 0.75, 0.75]], "relaxed_in": "r²SCAN", "before_relaxation": {"source": "a calculated one from the Alexandria database", "space_group": "F-43m", "cell": {"a": 6.47}, "sites": [["Sc", "4a", 0, 0, 0], ["Mg", "4b", 0.5, 0.5, 0.5], ["Rh", "4c", 0.25, 0.25, 0.25], ["Zn", "4d", 0.75, 0.75, 0.75]]}}, "notes_on_the_results": {"notes": ["No lower state came from starting with parallel or opposed spins."]}, "run_times": {"relaxation_and_ground_state": ["The learned potential PET-MAD, first guess at the structure, which DFT may not use (4 atoms): 11 s on 4 vCPUs (Intel Xeon).", "r²SCAN single point, 7 runs: from 5 s (4 atoms, 8×8×8 k-mesh, light settings) to 21 s (8 atoms, 256 k-points, spin-polarised, light settings) on 4 vCPUs (Intel Xeon), summing to 77 s.", "r²SCAN relaxation, 2 runs (4 atoms): 10 s (8×8×8 k-mesh, 5 steps) and 21 s (15×15×15 k-mesh, 4 steps) on 4 vCPUs (Intel Xeon).", "r²SCAN single point with band energies (4 atoms, 9×9×9 k-mesh, bands at 132 k-points): 12 s on 4 vCPUs (Intel Xeon).", "Together these used 8.7 vCPU-minutes."]}}